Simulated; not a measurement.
{"formula": "Nd", "space_group": "Fm-3m", "property": "orbital make-up of the electronic states", "method": {"name": "r²SCAN, with Löwdin's projections of the states", "program": "our DFT code", "known_error": "In our tests on 61 crystals, our DFT code and VASP agreed within 0.05 eV on a centre and 1 point on a share nine times in ten, but another choice of orbitals often changes a share by 10 to 60% of itself, and typically moves a centre by 0.1 eV, or by 0.3 for an early metal's d and 0.7 for a metal's p."}, "notes": ["Our DFT code projects the states on free atoms' orbitals, made orthogonal by Löwdin's method, and our own script averages over energy, so counts and shares are approximate.", "A shell's centre is the mean energy of the middle 80% of its filled states, over all its element's atoms, and its marks are the means around their 10% and 90% points. Its count includes its share of the bonds, so a formally empty shell has one too.", "Energies are from the Fermi level, and states are counted down to −17 eV. A shell may have gaps between its marks, so its centre is a mean and needn't be a level. Weight in a distant band can pull a mark far out, and the centre too.", "Densities of states are of both spins, and are converged to about 5%, except beside narrow peaks and in dips. Those at the Fermi level are averaged over about 0.1 eV, so beside a steep edge they take in its tail.", "The rest of the states lies in shells that aren't named, such as most elements' outer s, or in no orbital, as between the atoms. Most metals' empty p shells aren't projected on, so their neighbours' counts and shares take in part of that weight.", "The d shell of Nd is wide enough to take in part of the neighbours' states, so its weight in the filled states and at the Fermi level can be too high.", "The remaining notes are on the crystal's structure and ground state.", "A real form can lie above another if it is made at high pressure or temperature. DFT can also misrank two forms, as r²SCAN puts rutile above anatase, and hcp Co above bcc.", "Nd is calculated as trivalent, with its 4f electrons held in the core, so their moment and levels are left out. Its PAW file is pslibrary's, regenerated with an added f projector that was set by agreement with VASP."], "structure": {"cell": {"a": 5.219}, "sites": [["Nd", "4a", 0, 0, 0]], "relaxed_in": "r²SCAN", "starting_structure": "a calculated one from the Materials Project"}, "values": {"filled_shells": {"Nd 5d": {"electrons_per_atom": 2.2, "centre_eV": -0.88, "lower_mark_eV": -1.7, "upper_mark_eV": -0.2}}, "states_at_the_fermi_level_per_eV_per_atom": 1.3, "mean_states_per_eV_per_atom_in_ranges_from_the_fermi_level": {"−1.5 to 0 eV": 1.4, "−0.3 to 0 eV": 1.66, "0 to 0.3 eV": 1.15, "0 to 1.5 eV": 1.51}, "shares_at_the_fermi_level_percent": {"Nd 5d": 93, "the rest": 7}, "states_at_the_fermi_level_per_eV_per_atom_of_its_element": {"Nd 5d": 1.21}}, "ground_state": {"method": "r²SCAN", "program": "our DFT code", "energy_above_hull_meV_per_atom": 12, "magnetic_order_without_4f_moments": "none"}, "notes_on_the_results": {"notes": ["Within 1.5 eV of the Fermi level the density of states, per eV and atom and averaged over about 0.1 eV, is highest (1.92) at +1.15 eV. Within 1.5 eV of the Fermi level it is lowest (1.00) at −0.45 eV.", "The remaining notes are on the crystal's structure and ground state.", "Another structure of this formula, a measured one (COD 9008526) in space group P6_3/mmc, lies 12 meV per atom below the crystal."]}, "run_times": {"this_property": ["Our DFT code, r²SCAN single point with density of states (1 atom, 12×12×12 k-mesh, 22×22×22 k-mesh for the density of states): 4 s on 4 vCPUs (AMD EPYC)."]}}